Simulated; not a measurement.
{"formula": "Ba5Os2O9Br2", "space_group": "P6_3/mmc", "property": "electric field gradients and quadrupole couplings", "method": {"name": "r²SCAN", "program": "dft", "known_error": "These runs use the DFT code's usual PAW data, as the ground state did."}, "notes": ["The gradients are for atoms at rest. Vzz is the tensor's principal value of largest size. A coupling is the size of eQVzz/h, for the isotope's tabulated quadrupole moment Q (Stone, IAEA, INDC(NDS)-0833, 2021). A site's number counts its element's sites in the structure's order.", "Spin–orbit coupling is left out, which can move the gradients at and beside Os. In our tests it moved some heavy elements' by next to nothing, and Bi's in Bi₂Se₃ by over half.", "We haven't compared a gradient at Os with measurement, so the known error doesn't cover it.", "The gradients are those of the magnetic state, whose order, uneven filling of the orbitals or slight distortion can give a site a gradient or an asymmetry that the structure's symmetry forbids. Where it makes a site's atoms differ, the largest is given. An NQR line leaves out the hyperfine field of that order, which would split it.", "The gradient at Os depends on how its open d shell is filled, which spin–orbit coupling, left out here, can change. In our tests on four salts of Fe with nearly degenerate d orbitals, the splittings were mostly 1.6 to 3 times too large.", "The remaining notes are on the crystal's structure and ground state.", "With spin–orbit coupling a gap in r²SCAN is usually too narrow, so it needn't be nearer the real one than the gap without.", "The magnetic orders were compared without spin–orbit coupling, which is strong on Os, and can change which is lowest.", "r²SCAN can choose the wrong magnetic order, or give one to a crystal that really has none."], "caution": "The crystal's structure or ground state is in some doubt; see the notes after the results.", "values": {"sites": {"Ba1": {"Vzz_1e21_V_per_m2": -1.81, "asymmetry": 0.04, "isotope": "137Ba", "quadrupole_coupling_size_MHz": 10.3, "highest_NQR_line_MHz": 5.17}, "Ba2": {"Vzz_1e21_V_per_m2": -12.5, "asymmetry": 0.01, "isotope": "137Ba", "quadrupole_coupling_size_MHz": 71.2, "highest_NQR_line_MHz": 35.6}, "Ba3": {"Vzz_1e21_V_per_m2": -0.144, "asymmetry": 0.6, "isotope": "137Ba", "quadrupole_coupling_size_MHz": 0.822, "highest_NQR_line_MHz": 0.435}, "Os": {"Vzz_1e21_V_per_m2": 3.83, "asymmetry": 0.05, "Vzz_axis": "along c", "isotope": "189Os", "quadrupole_coupling_size_MHz": 79.6, "highest_NQR_line_MHz": 39.8}, "O1": {"Vzz_1e21_V_per_m2": -5.44, "asymmetry": 0.15, "isotope": "17O", "quadrupole_coupling_size_MHz": 3.36, "highest_NQR_line_MHz": 1.0}, "O2": {"Vzz_1e21_V_per_m2": 5.92, "asymmetry": 0.3, "isotope": "17O", "quadrupole_coupling_size_MHz": 3.67, "highest_NQR_line_MHz": 1.08}, "Br": {"Vzz_1e21_V_per_m2": -0.027, "asymmetry": 0.34, "isotope": "79Br", "quadrupole_coupling_size_MHz": 0.198, "highest_NQR_line_MHz": 0.101}}}, "structure": {"cell": {"a": 5.889, "c": 25.6}, "sites": [["Ba", "2c", "1/3", "2/3", 0.25], ["Ba", "4f", "1/3", "2/3", 0.089], ["Ba", "4f", "1/3", "2/3", 0.672], ["Os", "4e", 0, 0, 0.1995], ["O", "6h", 0.8413, 0.6826, 0.25], ["O", "12k", 0.1578, 0.3156, 0.1603], ["Br", "4f", "1/3", "2/3", 0.5449]], "relaxed_in": "r²SCAN", "starting_structure": "a guess, made by putting other elements into another crystal's structure, and relaxing or resizing it with learned potentials"}, "ground_state": {"method": "r²SCAN", "program": "dft", "energy_above_hull_meV_per_atom": 0, "magnetic_order": "antiferromagnetic"}, "notes_on_the_results": {"notes": ["Among the atoms of Os, Vzz lies along 2 different directions.", "By Löwdin's projections in the DFT code, Os's d orbitals hold 5.80 electrons, and dxy + dx²−y² − (dxz + dyz)/2 − dz² is +0.02, with z along the axis of Vzz. These counts move charge from anions to cations, so they compare only between sites with like neighbours, and to about 0.03 electron. A positive imbalance makes Vzz more positive, but uneven p orbitals, which aren't counted, often outweigh it.", "The remaining notes are on the crystal's structure and ground state.", "The ground state's band edges weren't searched for again with spin–orbit coupling, so its gap with that may be too wide.", "Without a U, the gap in r²SCAN of a compound with moments on an open d shell can be several times too narrow."]}, "run_times": {"this_property": ["r²SCAN single point with electric field gradients (72 atoms, 30 k-points, spin-polarised): 64 s on 16 vCPUs (Intel Xeon).", "r²SCAN single point (72 atoms, 30 k-points, spin-polarised): 8.5 min on 16 vCPUs (Intel Xeon).", "Together these used 2.6 vCPU-hours."]}}